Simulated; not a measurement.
{"formula": "NdIr2", "space_group": "Fd-3m", "property": "optical response and colour of a metal", "method": {"name": "r²SCAN", "program": "our DFT code", "known_error": "In our tests on 21 metals, its reflectance near 633 nm missed the measured one by 4 percentage points in the median, but by 19 to 28 in copper, TiN and AuAl₂, and in an earlier test by 38 in VN."}, "notes": ["The spectrum is that of independent particles, without local fields or spin–orbit coupling. The free electrons' damping isn't calculated, but taken as 0.1 eV. The transitions between bands are smeared by 0.1 eV, and their lifetimes, which would smooth peaks and dips, are left out.", "A reflectance is a flat surface's at normal incidence, and the colour is that of its mirror reflection in daylight. They and ε are means over polarisations. The film is free-standing and has that mean ε, and the sunlight is AM1.5G. The sphere is far smaller than the wavelength, and a value for a range is a mean over photon energy. The dip is the lowest clear local minimum from 390 to 750 nm, and its place is only rough.", "The 4f electrons of Nd are held in the core, so every transition from or to them is missing.", "The lowest plasmon is taken as the first energy at which ε₁ rises through zero with an ε₂ under 2, or under 5 if that zero is sharp. The strongest peak of energy loss can lie far higher. Over 8 eV ε₁ often grazes zero, so the plasmon can be many eV wide, and another zero could have counted. Its energy hasn't been tested against measurement.", "The remaining notes are on the crystal's structure and ground state.", "Nd is calculated as trivalent, with its 4f electrons held in the core, so their moment and levels are left out. Its PAW file is pslibrary's, regenerated with an added f projector that was set by agreement with VASP.", "The ground state's values with spin–orbit coupling are our DFT code's without it, plus the changes that VASP finds in r²SCAN, since our DFT code can't add it with our PAW files that hold 4f electrons in the core."], "values": {"unscreened_plasma_energy_of_free_electrons_eV": 2.49, "lowest_plasmon_eV": 12.57, "interband_onset_eV": null, "reflectance_percent": {"450 nm": 60, "550 nm": 65, "633 nm": 69, "650 nm": 69}, "permittivity_at_633_nm": {"ε1": -13, "ε2": 36}, "dip_in_reflectance": {"wavelength_nm": 480, "reflectance_percent": 56}, "interband_ε2": {"0.5 eV": 87, "0.75 eV": 76, "1 eV": 61, "1.25 eV": 58, "1.5 eV": 49, "2 eV": 34, "3 eV": 19, "5 eV": 7.5}, "plasmonic_quality_−ε1/ε2_at_633_nm": 0.35, "colour_CIELAB": {"L*": 85, "a*": 2, "b*": 5, "C*": 5}, "sunlight_absorbed_by_an_opaque_piece_percent": 34, "daylight_through_a_10_nm_film_percent": 15, "absorption_of_a_small_sphere_in_water_um2_per_um3": {"400 to 700 nm": 11, "700 to 1350 nm": 2.7}, "mean_interband_ε2_from_800_to_2500_nm": 64}, "structure": {"origin_choice": 2, "cell": {"a": 7.648}, "sites": [["Nd", "8a", 0.125, 0.125, 0.125], ["Ir", "16d", 0.5, 0.5, 0.5]], "relaxed_in": "r²SCAN", "starting_structure": "a measured one from the Crystallography Open Database"}, "ground_state": {"method": "r²SCAN", "program": "our DFT code", "energy_above_hull_meV_per_atom": 0, "magnetic_order_without_4f_moments": "none"}, "notes_on_the_results": {"notes": ["The mean ε₁ first rises through zero at 0.20 eV, but with an ε₂ of 193 that is too damped to count as a plasmon. The lowest zero that is sharp, or has little loss, is the plasmon at 12.57 eV.", "The mean ε₂ of the transitions between bands is already over 1 at 0.3 eV, the lowest energy that is looked at, so no onset is given. A clear window, in which it stays under 1 just above the plasmon, is looked for only where the plasmon lies under 5 eV.", "The absorption of a small sphere of it in water has no strong, clear peak between 0.5 and 5 eV, but rises to 67 μm² per μm³ by 5 eV. The sphere's plasmon needs ε₁ near −3.5 and a small ε₂.", "The remaining notes are on the crystal's structure and ground state.", "Spin–orbit coupling takes the ground state's density of states at the Fermi level from 0.40 to 0.54 per eV per atom."]}, "run_times": {"this_property": ["Our DFT code, r²SCAN single point with independent-particle optics (6 atoms, 8×8×8 k-mesh, 64 empty bands): 2.8 min on 4 vCPUs (AMD EPYC)."]}}